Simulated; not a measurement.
{"formula": "SrCaY2S4", "space_group": "P2/m", "property": "optical response and colour of a metal", "method": {"name": "r²SCAN", "program": "dft", "known_error": "In our tests on 21 metals, its reflectance near 633 nm missed the measured one by 4 percentage points in the median, but by 19 to 28 in copper, TiN and AuAl₂, and in an earlier test by 38 in VN."}, "notes": ["The spectrum is that of independent particles, without local fields or spin–orbit coupling. The free electrons' damping isn't calculated, but taken as 0.1 eV. The transitions between bands are smeared by 0.1 eV, and their lifetimes, which would smooth peaks and dips, are left out.", "A reflectance is a flat surface's at normal incidence, and the colour is that of its mirror reflection in daylight. They and ε are means over polarisations. The film is free-standing and has that mean ε, and the sunlight is AM1.5G. The sphere is far smaller than the wavelength, and a value for a range is a mean over photon energy. The dip is the lowest clear local minimum from 390 to 750 nm, and its place is only rough.", "The lowest plasmon is taken as the first energy at which ε₁ rises through zero with an ε₂ under 2, or under 5 if that zero is sharp. The strongest peak of energy loss can lie far higher."], "structure": {"cell": {"a": 6.902, "b": 3.986, "c": 7.033, "beta": 109.06}, "sites": [["Sr", "1a", 0, 0, 0], ["Ca", "1e", 0.5, 0.5, 0], ["Y", "1f", 0, 0.5, 0.5], ["Y", "1g", 0.5, 0, 0.5], ["S", "2m", 0.2526, 0, 0.7398], ["S", "2n", 0.2608, 0.5, 0.2651]], "relaxed_in": "r²SCAN", "starting_structure": "a calculated one from the Alexandria database"}, "values": {"unscreened_plasma_energy_of_free_electrons_eV": 4.51, "least_unscreened_plasma_energy_over_polarisations_eV": 3.79, "polarisation_of_plasmon_and_onset": "in the direction in which the crystal conducts best", "lowest_plasmon_eV": 2.19, "interband_onset_eV": null, "width_of_clear_window_above_plasmon_eV": 1.77, "reflectance_percent": {"450 nm": 5, "550 nm": 11, "633 nm": 53, "650 nm": 59}, "permittivity_at_633_nm": {"ε1": -1.3, "ε2": 1.2}, "dip_in_reflectance": {"wavelength_nm": 490, "reflectance_percent": 3}, "interband_ε2": {"0.5 eV": 0.91, "0.75 eV": 0.58, "1 eV": 8.1, "1.25 eV": 4.1, "1.5 eV": 2.0, "2 eV": 0.95, "3 eV": 0.61, "5 eV": 3.2}, "plasmonic_quality_−ε1/ε2_at_633_nm": 1.0, "colour_CIELAB": {"L*": 51, "a*": 42, "b*": 42, "C*": 59}, "sunlight_absorbed_by_an_opaque_piece_percent": 47, "daylight_through_a_10_nm_film_percent": 89, "width_of_hyperbolic_range_eV": 0.0, "absorption_of_a_small_sphere_in_water_um2_per_um3": {"400 to 700 nm": 19, "700 to 1350 nm": 33}, "mean_interband_ε2_from_800_to_2500_nm": 3.3}, "ground_state": {"method": "r²SCAN", "program": "dft", "energy_above_hull_meV_per_atom": 35, "magnetic_order": "none"}, "notes_on_the_results": {"notes": ["The free electrons' plasma energy is 4.51 eV (4.8 along a, 4.8 along b and 3.8 perpendicular to the ab plane). The plasmon is given for light polarised in the direction in which the crystal conducts best. With the transitions between bands, the lowest plasmon lies at 2.19 eV, where that polarisation's ε₁ rises through zero and ε₂, with the free electrons' part, is 0.66.", "Up to 8 eV, the mean ε₂ of the transitions between bands has local peaks of 8.3 at 1.0 eV and 7.7 at 7.0 eV. For light polarised in the direction in which the crystal conducts best, the ε₂ of the transitions between bands is already over 1 at 0.3 eV, the lowest energy that is looked at, so no onset is given. But it falls under 1 higher up. Counting only energies below 5 eV, it stays there longest from 1.39 eV, and that stretch ends at 3.96 eV. It stays under 1 from the plasmon up to 3.96 eV, which is a clear window of 1.77 eV.", "At 633 nm, by axis, ε is −1.4 + 0.73i along b, −1.4 + 0.73i along a and −1.1 + 2.3i perpendicular to the ab plane. Depending on the polarisation, the reflectance runs from 35 to 62%, a contrast of 27 points.", "Between 0.5 and 5 eV, a small sphere of it in water absorbs with its most prominent peak at 1.73 eV, where its cross-section for each volume is 149 μm² per μm³ and ε is −3.4 + 0.92i for the polarisation that absorbs most. The sphere's plasmon needs ε₁ near −3.5 and a small ε₂.", "From 0.86 eV to 0.99 eV, ε₁ is negative for one polarisation and positive for another, and that is the widest of several such stretches. But to count as hyperbolic it has to be larger in size than ε₂ in both, and no such range is 0.05 eV wide. Within that stretch it comes nearest at 0.92 eV, where ε is −22 + 4.5i along b and 3.9 + 13i perpendicular to the ab plane."]}, "run_times": {"this_property": ["r²SCAN single point with independent-particle optics (8 atoms, 336 k-points, 168-point k-mesh for the optics, 106 bands, k·p interpolation between the k-points): 2.0 min on 4 vCPUs (AMD EPYC)."]}}